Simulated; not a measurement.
{"formula": "HfZrNb2Ge2", "space_group": "I4mm", "property": "Bader charges", "method": {"name": "r²SCAN, with Bader's analysis of the density", "program": "our DFT code", "known_error": "In our tests on over 100 crystals, our DFT code's and VASP's mean charges of an element differed by 0.01 e in the median, and by about 0.3 e at most, in perchlorates, where our DFT code's match a calculation with all the electrons."}, "notes": ["A Bader charge is not an oxidation state: in a salt it's usually smaller, and in an alloy it also counts how the atoms share the space.", "Our own script averages the atoms' charges, and gives any maximum of the density on a bond between two like atoms of a non-metal or metalloid to those atoms.", "Electrons between the atoms, as in an electride, count as an atom's unless the density has a maximum there.", "The values leave out spin–orbit coupling."], "values": {"mean_charges_e": {"Hf": 1.37, "Zr": 1.38, "Nb": 0.37, "Ge": -1.75}, "mean_basin_volumes_Å3": {"Hf": 16.0, "Zr": 15.6, "Nb": 16.5, "Ge": 22.9}}, "structure": {"cell": {"a": 3.856, "c": 14.871}, "sites": [["Hf", "2a", 0, 0, 0], ["Zr", "2a", 0, 0, 0.3538], ["Nb", "4b", 0, 0.5, 0.1762], ["Ge", "2a", 0, 0, 0.541], ["Ge", "2a", 0, 0, 0.8123]], "relaxed_in": "r²SCAN", "starting_structure": "a calculated one from the Open Quantum Materials Database"}, "ground_state": {"method": "r²SCAN", "program": "our DFT code", "energy_above_hull_meV_per_atom": 5, "magnetic_order": "none"}, "run_times": {"this_property": ["Our DFT code, r²SCAN single point with Bader charges (6 atoms, 800 k-points): 27 s on 4 vCPUs (AMD EPYC)."]}}